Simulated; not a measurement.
{"property": "adsorption energy", "adsorbate": "Cl", "adsorbate_name": "chlorine atom", "adsorbate_formula": "Cl", "surface": "bare Ir(111)", "series": ["Adsorption of single atoms on bare Ir(111), changing the element", "Adsorption of Cl on the close-packed faces of bare metals, changing the metal"], "definition": "The energy of the slab with one adsorbate, less those of the relaxed clean slab and the free adsorbate, so that a negative one means binding. It has no zero-point, thermal or spin–orbit term.", "method": "Plane-wave PAW DFT, with a dipole correction and Gaussian smearing of 0.2 eV, extrapolated to none. r²SCAN+rVV10 relaxed the slabs at a cutoff of 570 eV with a shifted 2×2 mesh, and their energies are single points with a shifted 3×3 mesh. rev-vdW-DF2, vdW-DF2 and RPBE each relaxed the lowest structure and its references again, with no search of its own (so a looser form may be lower in it) and with the slab scaled to its own lattice, at 510 eV (570 for vdW-DF2). The free adsorbate is in a box, at Γ with 0.01 eV of smearing. The DFT code's cutoffs are the middle of a smooth edge, and its single points have its search for lower electronic states. The slab's runs have no spin, and that with the adsorbate was tested for a magnetic state.", "slab": "The slab was cut from the bulk crystal, with 4 atomic layers. The lowest 2 are held at the bulk's places. Its cell has 64 Ir, and one adsorbate on one side, which is 0.98 per nm².", "search": "The learned potential PET-MAD with D3 and another learned potential proposed poses from 128 starts and 8 further moves. DFT took a few steps in 5 trials, and went on to relax 2. The search didn't look for reactions with the surface or for sites beneath it, which may lie lower. Starts were put in contact, so a barrier may lie between the gas and a structure here.", "known_errors": "Against 21 measured energies of atoms, CH₃, CO and NO on late transition metals, most at a higher coverage than ours, r²SCAN+rVV10 failed our check. It missed them by 0.55 eV on average (23% of their mean), always binding too strongly, and changes between like cases by 0.14 eV (38%). The other methods' errors in the energies were 20% in rev-vdW-DF2, 8% in vdW-DF2 and 8% in RPBE. For CO and NO alone r²SCAN+rVV10's error was 51%, and it put CO on another site on 4 of 5 metals where it is measured on top. None of those adsorbates had Cl. Against the RPA on its own structures, on Cu, Ru, Mo and TiN, r²SCAN+rVV10 bound molecules more strongly by 0.42 eV on average (44%, in 38 cases), and atoms and radicals by 0.45 eV (12%, in 17). rev-vdW-DF2 did so by 21% and 13%. In 70 random cases, two searches that were at least as thorough as this one differed by over 0.05 eV in five (by up to 1.2 eV, or about 50%), and in a sixth only one of them found a minimum with the molecule whole. So a lower structure is missed in a few per cent or more. In 25 cases, 1.3 to 2 times the area moved the energy by 0.02 eV on average (1%), and 0.19 at most. On ten metallic faces two more held layers moved CO's and O's energies by 0.06 eV on average (2%), and by 0.13 at most. ", "adsorption_energy_eV": {"r²SCAN+rVV10": -3.26, "rev-vdW-DF2": -3.14, "vdW-DF2": -2.55, "RPBE": -2.57}, "the_same_from_half_of_Cl2_eV": {"r²SCAN+rVV10": -1.95, "rev-vdW-DF2": -1.73, "vdW-DF2": -1.41, "RPBE": -1.27}, "in_r²SCAN+rVV10": {"geometry": {"about": "A bond here is a distance within 0.4 Å of the sum of two covalent radii, or 0.3 Å with H.", "binding": "It is bonded to 3 Ir of the surface, in a hollow with no atom of the next layer beneath it.", "bonds_to_the_surface": {"adsorbate Cl to surface Ir": {"ang": [2.47, 2.48, 2.48], "bond_index_ICOBI": [0.26, 0.26, 0.26]}}, "height_of_its_lowest_Cl_over_the_outermost_Ir_ang": 1.9, "largest_move_in_the_slab_but_for_H_ang": {"Ir": 0.06}, "shortest_distance_to_its_periodic_images_ang": 10.84}, "parts_of_the_energy_eV": {"straining_the_slab": 0.14, "joining_the_two_in_those_shapes": -3.4}, "rVV10's_term_within_the_whole_eV": -0.22, "bader_charges_e": {"net_on_the_adsorbate's_atoms": -0.36, "at_its_closest_bonds_before_and_after": {"surface Ir": [-0.07, 0.04]}}, "work_function_clean_and_covered_eV": [5.63, 5.43], "d_band_centre_of_the_clean_site_from_the_fermi_level_eV": {"Ir": -2.32}, "moments_muB": {"free_adsorbate": 1.0, "clean_slab": 0.0, "slab_with_the_adsorbate": 0.0, "of_which_on_the_adsorbate_by_hirshfeld": 0.0}, "vibrations": {"about": "Harmonic and unscaled. The slab is fixed but for atoms bonded to the adsorbate (unless 6.5 or more times as heavy as their partner), so some modes are partly the slab's. The zero-point change is with all of it fixed. The adsorbed list has only modes with over 12% of their kinetic energy on the adsorbate. Modes against the surface are rough, and those under 100 cm⁻¹ aren't listed.", "adsorbed_per_cm": [245], "change_of_zero_point_energy_on_adsorption_eV": 0.03}, "other_relaxed_structures": [{"binding": "It is bonded to 3 Ir of the surface, in a hollow with an atom of the next layer beneath it.", "closest_bonds": ["adsorbate Cl to surface Ir, 2.48 Å", "adsorbate Cl to surface Ir, 2.51 Å"], "energy_from_the_same_zero_eV": -3.08}], "structure": {"about": "In Å, from the slab's nearest atom, with z along the outward normal.", "cell_ang": [[10.844, 0.0, 0.0], [-5.422, 9.391, 0.0], [0.0, 0.0, 24.0]], "adsorbate": ["Cl 0.00 1.61 1.88"], "nearest_atoms_of_the_slab": ["Ir 0.00 0.00 0.00", "Ir 1.40 2.42 0.00", "Ir -1.40 2.43 0.00", "Ir -2.75 0.03 -0.03", "Ir 2.74 0.03 -0.03", "Ir 0.00 4.78 -0.03", "Ir 1.35 0.83 -2.20", "Ir -1.36 0.83 -2.20", "Ir 0.00 3.18 -2.20", "Ir -1.36 -2.31 -0.03"]}}, "as_the_other_functionals_relaxed_it": {"rev-vdW-DF2": {"lattice_longer_by_percent": 0.6, "bond_from_its_Cl_to_Ir_ang": 2.49}, "vdW-DF2": {"lattice_longer_by_percent": 4.0, "bond_from_its_Cl_to_Ir_ang": 2.62}, "RPBE": {"lattice_longer_by_percent": 1.4, "bond_from_its_Cl_to_Ir_ang": 2.53}}, "orbital_levels_from_the_vacuum_eV": {"about": "An empty level within 1.2 eV of the vacuum is left out.", "r²SCAN+rVV10": {"free_adsorbate": {"highest_filled": -8.41, "lowest_empty": -7.13}}}, "runs_below": "They are those on the slab with its adsorbate, and any that ran out of memory. The references' had like inputs, and are left out with their warnings. The first steps were stopped after six on purpose, which the DFT code can call a failure.", "run_times": ["relaxations with a learned potential, and not DFT (65 atoms): 4 s on one shared H100.", "search for poses with the learned potential PET-MAD-S 1.6.0 and D3 (65 atoms): 331 s on 16 vCPUs (AMD EPYC).", "r²SCAN+rVV10 first steps from several poses in the DFT code, 2 runs (65 atoms): 225 to 659 s each on 8 vCPUs (AMD EPYC).", "r²SCAN+rVV10 forces at displaced structures, for vibrations, in the DFT code (65 atoms): 1,857 s on 8 vCPUs (AMD EPYC).", "r²SCAN+rVV10 single point (65 atoms): 1,017 s on 16 vCPUs (AMD EPYC).", "r²SCAN+rVV10 single point (65 atoms): 337 s on 8 vCPUs (AMD EPYC).", "rev-vdW-DF2 relaxation (65 atoms): 110 s on 8 vCPUs (AMD EPYC).", "rev-vdW-DF2 single point (65 atoms): 110 s on 8 vCPUs (AMD EPYC).", "vdW-DF2 relaxation (65 atoms): 174 s on 8 vCPUs (AMD EPYC).", "vdW-DF2 single point (65 atoms): 127 s on 8 vCPUs (AMD EPYC).", "RPBE relaxation (65 atoms): 84 s on 8 vCPUs (AMD EPYC).", "RPBE single point (65 atoms): 95 s on 8 vCPUs (AMD EPYC)."]}